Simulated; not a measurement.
{"formula": "Ta5CuS", "space_group": "F-43m", "property": "relaxed structure and formation energy", "method": {"name": "r²SCAN", "program": "dft", "known_error": "On alloys and other crystals with few anions or none in our tests, it missed measured formation enthalpies by 0.05 eV per atom and volumes by 1.5% on average. Its competing phases and elements may have used any of our builds. Put on one zero, their energies agreed within 0.13 meV per atom in nine of ten, but about one magnetic run in fifty ended in another state."}, "notes": ["A learned potential took the relaxation's first steps, and DFT finished it. No distortion of lower symmetry was looked for, except any that an order of spins or orbitals brings, so the crystal may be unstable against one.", "The values with spin–orbit coupling rest on a further run, with no atom moved. All the others leave it out.", "The hull is built from a list of measured and predicted phases of these elements, in the same method. Most of those were relaxed by a learned potential and then loosely by DFT, which in a few left the potential's cell as it was.", "In our tests the cohesive energies of 22 transition metals missed by 0.4 eV per atom on average, and a compound carries its elements' errors in proportion.", "The states at the Fermi level are averaged over about 0.1 eV.", "A label such as Ta1 counts that element's sites, in the structure's order.", "The formation energy is relative to bcc Ta, fcc Cu and orthorhombic S₈.", "Our list of phases has no other structure of this formula, so none was compared."], "values": {"formation_energy_eV_per_atom": -0.302, "energy_above_hull_meV_per_atom": 18, "cohesive_energy_eV_per_atom": 6.96, "band_gap_eV": 0.0, "states_at_fermi_level_per_eV_per_atom": 0.37, "unenhanced_sommerfeld_coefficient_mJ_per_K2_per_mol_of_atoms": 0.88, "density_g_per_cm3": 14.07, "volume_Å3_per_atom": 16.87, "magnetic_order": "none", "formation_energy_with_spin_orbit_eV_per_atom": -0.309, "band_gap_with_spin_orbit_eV": 0.0, "states_at_fermi_level_with_spin_orbit_per_eV_per_atom": 0.36, "dimensions_of_bonding": 3, "is_polar": false, "nearest_neighbours_Å": {"Ta–S": 2.42, "Ta–Cu": 2.65, "Ta–Ta": 2.84}, "neighbours": {"Ta1": "12 Ta (3 at 2.84, 6 at 2.89 and 3 at 2.98 Å) [icosahedron]", "Ta2": "3 Cu at 2.65 Å and 9 Ta (3 at 2.89 and 6 at 3.02 Å) [distorted icosahedron]", "Ta3": "2 S at 2.42 Å (123° apart), 2 Cu at 2.71 Å and 8 Ta (2 at 2.89, 2 at 3.02 and 4 at 3.18 Å)", "Ta4": "2 S at 2.42 Å (136° apart), 12 Ta at 2.98 to 3.53 Å and 2 Cu at 3.01 Å", "Cu": "9 Ta (3 at 2.65, 3 at 2.71 and 3 at 3.01 Å)", "S": "6 Ta at 2.42 Å [STa₆ octahedron, angles 82 to 102°]"}, "shortest_distances_of_other_pairs_Å": {"Cu–Cu": 3.59}, "lowest_mixture_of_other_formulas": [{"formula": "Ta6S", "space_group": "P-1", "share_of_atoms": 0.778, "formation_energy_eV_per_atom": -0.322, "structure_is_from": "the Materials Project"}, {"formula": "Cu", "share_of_atoms": 0.143}, {"formula": "Ta3S2", "space_group": "Aem2", "share_of_atoms": 0.079, "formation_energy_eV_per_atom": -0.88, "structure_is_from": "the Materials Project"}], "energy_above_that_mixture_meV_per_atom": 18}, "structure": {"cell": {"a": 12.362}, "sites": [["Ta", "16e", 0.0812, 0.0812, 0.0812], ["Ta", "16e", 0.8615, 0.8615, 0.8615], ["Ta", "24f", 0.2849, 0, 0], ["Ta", "24g", 0.0482, 0.25, 0.25], ["Cu", "16e", 0.6473, 0.6473, 0.6473], ["S", "16e", 0.3785, 0.3785, 0.3785]], "relaxed_in": "r²SCAN", "before_relaxation": {"source": "a guess, made by putting other elements into another crystal's structure, and relaxing or resizing it with learned potentials", "space_group": "F-43m", "cell": {"a": 12.37}, "sites": [["Ta", "16e", 0.0814, 0.0814, 0.0814], ["Ta", "16e", 0.86, 0.86, 0.86], ["Ta", "24f", 0.2831, 0, 0], ["Ta", "24g", 0.0512, 0.25, 0.25], ["Cu", "16e", 0.6492, 0.6492, 0.6492], ["S", "16e", 0.3809, 0.3809, 0.3809]]}}, "notes_on_the_results": {"notes": ["The relaxed crystal is itself among the listed phases, one built by analogy with a form of Ta₅AuS.", "No lower state came from starting with parallel spins."]}, "run_times": {"relaxation_and_ground_state": ["The learned potential PET-MAD, first guess at the structure, which DFT may not use (28 atoms): 15 s on 4 vCPUs (AMD EPYC).", "r²SCAN single point, 4 runs (28 atoms): from 31 s (4×4×4 k-mesh, light settings) to 48 s (3×3×3 k-mesh, spin-polarised) on 4 vCPUs (Intel Xeon), summing to 2.8 min.", "r²SCAN single point (28 atoms, 6×6×6 k-mesh): 28 s on 16 vCPUs (Intel Xeon).", "r²SCAN relaxation (28 atoms, 5×5×5 k-mesh, 6 steps): 30 s on 16 vCPUs (Intel Xeon).", "r²SCAN single point with band energies (28 atoms, 5×5×5 k-mesh, bands at 32 k-points): 14 s on 16 vCPUs (AMD EPYC).", "r²SCAN single point with density of states (28 atoms, 4×4×4 k-mesh, 8×8×8 k-mesh for the density of states): 22 s on 16 vCPUs (Intel Xeon).", "r²SCAN+SOC single point with density of states (28 atoms, 4×4×4 k-mesh, 8×8×8 k-mesh for the density of states): 2.0 min on 16 vCPUs (Intel Xeon).", "Together these used 69 vCPU-minutes."]}}